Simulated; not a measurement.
{"formula": "LiScOS", "space_group": "P2_1/c", "property": "Bader charges", "method": {"name": "r²SCAN, with Bader's analysis of the density", "program": "our DFT code", "known_error": "In our tests on over 100 crystals, our DFT code's and VASP's mean charges of an element differed by 0.01 e in the median, and by about 0.3 e at most, in perchlorates, where our DFT code's match a calculation with all the electrons."}, "notes": ["A Bader charge is not an oxidation state: in a salt it's usually smaller, and in an alloy it also counts how the atoms share the space.", "Our own script averages the atoms' charges, and gives any maximum of the density on a bond between two like atoms of a non-metal or metalloid to those atoms.", "The remaining notes are on the crystal's structure and ground state.", "The gap in r²SCAN is typically 20 to 30% too narrow, by our tests."], "structure": {"cell": {"a": 6.072, "b": 6.709, "c": 5.939, "beta": 100.35}, "sites": [["Li", "4e", 0.0785, 0.2403, 0.4151], ["Sc", "4e", 0.4785, 0.6229, 0.2744], ["O", "4e", 0.3687, 0.1483, 0.8882], ["S", "4e", 0.212, 0.6003, 0.864]], "relaxed_in": "r²SCAN", "starting_structure": "a calculated one from the Open Quantum Materials Database"}, "values": {"mean_charges_e": {"Li": 0.89, "Sc": 1.99, "O": -1.42, "S": -1.46}, "mean_basin_volumes_Å3": {"Li": 3.6, "Sc": 9.2, "O": 15.5, "S": 31.1}}, "ground_state": {"method": "r²SCAN", "program": "our DFT code", "energy_above_hull_meV_per_atom": 65, "magnetic_order": "none"}, "run_times": {"this_property": ["Our DFT code, r²SCAN single point with Bader charges (16 atoms, 160 k-points): 7 s on 16 vCPUs (Intel Xeon)."]}}